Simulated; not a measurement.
{"formula": "Mg3RhPt2In3", "space_group": "P-62m", "property": "Bader charges", "method": {"name": "r²SCAN, with Bader's analysis of the density", "program": "our DFT code", "known_error": "In our tests on over 100 crystals, our DFT code's and VASP's mean charges of an element differed by 0.01 e in the median, and by about 0.3 e at most, in perchlorates, where our DFT code's match a calculation with all the electrons."}, "notes": ["A Bader charge is not an oxidation state: in a salt it's usually smaller, and in an alloy it also counts how the atoms share the space.", "Our own script averages the atoms' charges, and gives any maximum of the density on a bond between two like atoms of a non-metal or metalloid to those atoms.", "Electrons between the atoms, as in an electride, count as an atom's unless the density has a maximum there.", "The values leave out spin–orbit coupling."], "structure": {"cell": {"a": 7.491, "c": 3.445}, "sites": [["Mg", "3f", 0.3921, 0, 0], ["Rh", "1a", 0, 0, 0], ["Pt", "2d", "1/3", "2/3", 0.5], ["In", "3g", 0.7252, 0, 0.5]], "relaxed_in": "r²SCAN", "starting_structure": "a calculated one from the Alexandria database"}, "values": {"mean_charges_e": {"Mg": 1.6, "Rh": -1.45, "Pt": -1.93, "In": 0.17}, "mean_basin_volumes_Å3": {"Mg": 6.2, "Rh": 23.9, "Pt": 30.9, "In": 21.0}}, "ground_state": {"method": "r²SCAN", "program": "our DFT code", "energy_above_hull_meV_per_atom": 55, "magnetic_order": "none"}, "run_times": {"this_property": ["Our DFT code, r²SCAN single point with Bader charges (9 atoms, 686 k-points): 35 s on 4 vCPUs (AMD EPYC)."]}}